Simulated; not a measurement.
{"formula": "Sr3SeO6", "space_group": "P2_1/c", "property": "elastic stiffness", "method": {"name": "r²SCAN, from the stresses under strains of about 1% with the atoms relaxed, at 0 K", "program": "dft", "known_error": "In our tests of r²SCAN on semiconductors and insulators without moments, the bulk modulus was typically 6% from the measured one (167 crystals), and the shear modulus 4%, mostly too high (57)."}, "notes": ["The constants are the independent ones, in Voigt's notation, with x along a and y in the plane of a and b.", "The first three moduli are a polycrystal's, as Hill's means of Reuss's and Voigt's bounds, and they give the sound speeds and the Debye temperature. The hydrostatic bulk modulus is a single crystal's, in the limit of zero pressure. The minimum conductivity is Cahill's estimate of what vibrations alone would carry in the same solid fully disordered, at high temperature, and isn't the crystal's.", "An elastically stable crystal can still have unstable vibrations.", "The remaining notes are on the crystal's structure and ground state.", "The crystal lies 26 meV per atom above another structure of this formula, one built by analogy with a form of Sr₃WO₆, in space group Cc.", "The gap in r²SCAN is typically 20 to 30% too narrow, by our tests."], "structure": {"cell": {"a": 5.78, "b": 5.84, "c": 9.974, "beta": 124.71}, "sites": [["Sr", "2a", 0, 0, 0], ["Sr", "4e", 0.26, 0.0369, 0.7506], ["Se", "2d", 0.5, 0, 0.5], ["O", "4e", 0.2116, 0.0236, 0.2869], ["O", "4e", 0.2881, 0.6816, 0.0368], ["O", "4e", 0.3694, 0.2494, 0.0452]], "relaxed_in": "r²SCAN", "starting_structure": "a calculated one from the Alexandria database"}, "values": {"bulk_modulus_GPa": 119, "shear_modulus_GPa": 51.6, "young_modulus_GPa": 135, "poisson_ratio": 0.31, "elastically_stable": true, "elastic_constants_GPa": {"C11": 184, "C12": 114, "C13": 71.3, "C22": 168, "C23": 61.8, "C33": 227, "C44": 49.5, "C55": 44.5, "C66": 75.9, "C15": -3.2, "C25": 12.4, "C35": -15.4, "C46": 11.8}, "density_g_per_cm3": 5.25, "hydrostatic_bulk_modulus_GPa": 119, "bulk_modulus_bounds_GPa": [119, 119], "shear_modulus_bounds_GPa": [47.0, 56.1], "universal_anisotropy_index": 0.97, "bulk_over_shear_modulus": 2.31, "young_moduli_along_x_y_z_GPa": [100, 89.6, 190], "linear_compressibilities_along_x_y_z_per_TPa": [2.24, 3.4, 2.78], "longitudinal_sound_speed_km_per_s": 5.98, "transverse_sound_speed_km_per_s": 3.13, "mean_sound_speed_km_per_s": 3.5, "debye_temperature_K": 435, "minimum_lattice_thermal_conductivity_W_per_m_K": 1.2}, "ground_state": {"method": "r²SCAN", "program": "dft", "energy_above_hull_meV_per_atom": 26, "magnetic_order": "none"}, "run_times": {"this_property": ["r²SCAN relaxation in a fixed cell for the elastic constants, 9 runs (20 atoms, 72 k-points): from 9 s (1 step) to 20 s (4 steps) on 16 vCPUs (AMD EPYC), summing to 2.1 min."]}}